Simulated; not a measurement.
{"formula": "FeHfCl6", "space_group": "C2/c", "property": "effective masses", "method": {"name": "r²SCAN+U+rVV10 without spin–orbit coupling or phonons, as the bare bands' conductivity masses, averaged over each edge's carriers at 300 K", "program": "The DFT code and BoltzTraP2 26.3.1"}, "notes": ["The layers lie in the ab plane.", "A carrier's mass is the harmonic mean over directions.", "The distance to the next band is the least at one k-point, among the states within 0.1 eV of the edge.", "The moments are held in their order, which a real crystal may have lost at 300 K. Another order, even of nearly the same energy, can halve or double a heavy mass.", "Values are capped at 50 mₑ. A heavier mass is only rough, and the interpolation's noise can make it far too light.", "These masses can depend strongly on the U, and with the same U two codes differed by a quarter in one of our tests. Real carriers in such a crystal may hop as small polarons, which are left out.", "Coordinates of k are in the reciprocal axes of the conventional cell.", "The remaining notes are on the crystal's structure and ground state.", "The crystal's structure is within 0.1 Å of space group P-31c.", "In our tests on five chlorides and bromides, the gap in r²SCAN with a U was up to 1.5 eV too narrow.", "r²SCAN+U+rVV10 can choose the wrong magnetic order, or give one to a crystal that really has none.", "With a U, an order of the d orbitals can distort a crystal far more than it really does."], "caution": "Some of these results are doubtful; see the notes after them.", "structure": {"cell": {"a": 6.262, "b": 10.839, "c": 11.688, "beta": 90.21}, "sites": [["Fe", "4e", 0, 0.0005, 0.25], ["Hf", "4e", 0, 0.3363, 0.25], ["Cl", "8f", 0.1467, 0.1691, 0.3695], ["Cl", "8f", 0.1721, 0.4893, 0.3724], ["Cl", "8f", 0.1773, 0.1581, 0.8695]], "relaxed_in": "r²SCAN+U+rVV10 (U = 2.5 eV on Fe)", "starting_structure": "a measured one from the Crystallography Open Database"}, "values": {"electron_mass_mₑ": 7.6, "electron_masses_by_direction_mₑ": {"along b": 4.5, "along a": 5.8, "along c": "over 50"}, "electron_mass_within_layers_mₑ": 5.1, "electron_density_of_states_mass_mₑ": 9.7, "effective_density_of_conduction_states_at_300_K_per_cm3": 7.6e+20, "conduction_bottom_at": "near k = (0.58, 0, 0.17)", "distance_to_the_next_conduction_band_of_its_spin_eV": 0.05, "hole_mass_mₑ": 19, "hole_masses_by_direction_mₑ": {"along a": 6.8, "along b": "over 50", "along c": "over 50"}, "hole_mass_within_layers_mₑ": 13, "hole_density_of_states_mass_mₑ": 14, "effective_density_of_valence_states_at_300_K_per_cm3": 1.3e+21, "valence_top_at": "near k = (0.44, 0, −0.25)", "distance_to_the_next_valence_band_of_its_spin_eV": 0.68}, "ground_state": {"method": "r²SCAN+U+rVV10", "program": "dft", "energy_above_hull_meV_per_atom": 0, "magnetic_order": "antiferromagnetic", "kind_of_order_is_decided_in_this_method": false}, "notes_on_the_results": {"notes": ["Electrons, whose edge lies at a point near k = (0.58, 0, 0.17): 4.51 mₑ along b, 5.83 along a and 460 along c, with a harmonic mean of 7.59. Within the layers the mass runs from 4.51 mₑ along b to 5.83 along a, with a harmonic mean of 5.09. Their density-of-states mass, with all bands and valleys, is 9.69 mₑ. At the edge's own wavevector, the next band of its spin lies 0.14 eV higher. Among the states within 0.1 eV of the edge, that vertical distance falls to about 0.05 eV.", "Holes, whose edge lies at a point near k = (0.44, 0, −0.25): 6.78 mₑ along a, 95 along b and 400 along c, with a harmonic mean of 18.7. Within the layers the mass runs from 6.78 mₑ along a to 95 along b, with a harmonic mean of 12.7, or 11.9 with the heavier counted as 50. Their density-of-states mass, with all bands and valleys, is 13.7 mₑ. At the edge's own wavevector, the next band of its spin lies 0.79 eV lower. Among the states within 0.1 eV of the edge, that vertical distance falls to about 0.68 eV.", "The remaining notes are on the crystal's structure and ground state.", "The crystal's relaxation began in space group P-31c with 16 atoms in the primitive cell, and didn't keep that symmetry.", "The magnetic order is undecided, since the lowest states are too close to rank with confidence."], "on_the_method": {"known_error": "We have no test on magnets or on bands as narrow as its electrons' and holes', whose masses depend strongly on the functional and the U, and whose real carriers often hop as small polarons."}}, "run_times": {"this_property": ["r²SCAN+U+rVV10 single point with band energies, 5 runs (16 atoms, 108 k-points, spin-polarised): from 31 s (bands at 2 k-points) to 2.5 min (bands at 320 k-points) on 16 vCPUs (AMD EPYC), summing to 7.5 min.", "BoltzTraP2, band interpolation and Boltzmann transport (16 atoms, 10 bands, 250 irreducible k-points): 5 s on 4 vCPUs (AMD EPYC).", "Together these used 2.0 vCPU-hours."]}}